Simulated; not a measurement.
{"formula": "YPd4Sn12", "space_group": "Im-3", "property": "Bader charges", "method": {"name": "r²SCAN, with Bader's analysis of the density", "program": "our DFT code", "known_error": "In our tests on over 100 crystals, our DFT code's and VASP's mean charges of an element differed by 0.01 e in the median, and by about 0.3 e at most, in perchlorates, where our DFT code's match a calculation with all the electrons."}, "notes": ["A Bader charge is not an oxidation state: in a salt it's usually smaller, and in an alloy it also counts how the atoms share the space.", "Our own script averages the atoms' charges, and gives any maximum of the density on a bond between two like atoms of a non-metal or metalloid to those atoms.", "Electrons between the atoms, as in an electride, count as an atom's unless the density has a maximum there.", "The values leave out spin–orbit coupling.", "The remaining notes are on the crystal's structure and ground state.", "r²SCAN puts grey tin, the reference for Sn, about 0.1 eV per atom too far below white tin, the metal (against the real difference in Mehl et al., arXiv:2010.07168). So a metal's formation energy can be about 0.1 eV too high for each Sn atom, as our fit to measured intermetallics also finds, with a wide scatter. That changes its energy above the hull only where elemental Sn is a competing phase."], "structure": {"cell": {"a": 9.425}, "sites": [["Y", "2a", 0, 0, 0], ["Pd", "8c", 0.25, 0.25, 0.25], ["Sn", "24g", 0, 0.1591, 0.3429]], "relaxed_in": "r²SCAN", "starting_structure": "a guess, made by putting other elements into a known structure and scaling its cell"}, "values": {"mean_charges_e": {"Y": 1.63, "Pd": -0.89, "Sn": 0.16}, "mean_basin_volumes_Å3": {"Y": 20.4, "Pd": 21.5, "Sn": 26.0}}, "ground_state": {"method": "r²SCAN", "program": "our DFT code", "energy_above_hull_meV_per_atom": 77, "magnetic_order": "none"}, "run_times": {"this_property": ["Our DFT code, r²SCAN single point with Bader charges (17 atoms, 6×6×6 k-mesh): 92 s on 4 vCPUs (Intel Xeon)."]}}